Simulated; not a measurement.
{"formula": "TlInThCl6", "space_group": "P-31c", "property": "electric field gradients and quadrupole couplings", "method": {"name": "r²SCAN+rVV10", "program": "dft", "known_error": "In our tests on 74 crystals, 83 quadrupole couplings of various elements lay typically 10% from the measured ones, and within 25% four times in five, though small ones can be far off."}, "notes": ["The gradients are for atoms at rest. Vzz is the tensor's principal value of largest size. A coupling is the size of eQVzz/h, for the isotope's tabulated quadrupole moment Q (Stone, IAEA, INDC(NDS)-0833, 2021).", "Spin–orbit coupling is left out, which can move the gradients at and beside Tl, In and Th. In our tests it moved some heavy elements' by next to nothing, and Bi's in Bi₂Se₃ by over half.", "We haven't compared a gradient at Tl and Th with measurement, so the known error doesn't cover it.", "The remaining notes are on the crystal's structure and ground state.", "Without spin–orbit coupling, the gap in r²SCAN+rVV10 of a halide of Tl or Pb is typically about 10% too narrow.", "With spin–orbit coupling a gap in r²SCAN+rVV10 is usually too narrow, so it needn't be nearer the real one than the gap without."], "structure": {"cell": {"a": 7.817, "c": 11.712}, "sites": [["Tl", "2b", 0, 0, 0], ["In", "2c", "1/3", "2/3", 0.25], ["Th", "2d", "2/3", "1/3", 0.25], ["Cl", "12i", 0.0441, 0.382, 0.6231]], "relaxed_in": "r²SCAN+rVV10", "starting_structure": "a calculated one from the Alexandria database"}, "values": {"sites": {"Tl": {"Vzz_1e21_V_per_m2": 6.13, "asymmetry": 0.0}, "In": {"Vzz_1e21_V_per_m2": 2.03, "asymmetry": 0.0, "isotope": "115In", "quadrupole_coupling_size_MHz": 37.9, "highest_NQR_line_MHz": 6.31}, "Th": {"Vzz_1e21_V_per_m2": 11.3, "asymmetry": 0.0, "isotope": "229Th", "quadrupole_coupling_size_MHz": 851, "highest_NQR_line_MHz": 255}, "Cl": {"Vzz_1e21_V_per_m2": -3.28, "asymmetry": 0.51, "Vzz_axis": "at 79° to its shortest bond (to Th)", "isotope": "35Cl", "quadrupole_coupling_size_MHz": 6.48, "highest_NQR_line_MHz": 3.38}}}, "ground_state": {"method": "r²SCAN+rVV10", "program": "dft", "energy_above_hull_meV_per_atom": 86, "magnetic_order": "none"}, "notes_on_the_results": {"notes": ["By Löwdin's projections, Cl's p orbital along the axis of Vzz holds 1.86 electrons, and the two across it 1.77 each on average. These counts move charge from anions to cations, so they compare only between sites with like neighbours, and to about 0.03 electron. In our tests an imbalance of under 0.2 electron followed the gradient poorly."]}, "run_times": {"this_property": ["r²SCAN+rVV10 single point with electric field gradients (18 atoms, 81 k-points): 20 s on 16 vCPUs (Intel Xeon).", "r²SCAN+rVV10 single point (18 atoms, 81 k-points): 10 s on 16 vCPUs (AMD EPYC).", "Together these used 8.0 vCPU-minutes."]}}